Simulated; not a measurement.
{"formula": "KIn2NpI6", "space_group": "R3", "property": "band gap", "method": {"name": "HSE06, without phonons or spin–orbit coupling", "program": "dft", "known_error": "We have no test on such magnets, and in our tests on four magnetic dioxides of actinides HSE06 missed the measured gap by 0.3 eV on average."}, "notes": ["The least direct gap is taken within one spin.", "Spin–orbit coupling, which is left out, splits a partly filled f shell, and may change this gap markedly.", "Coordinates of k are in the reciprocal axes of the conventional cell.", "The remaining notes are on the crystal's structure and ground state.", "A partly filled 5f shell has several states in r²SCAN, and a calculation can end in one that is up to 0.1 eV per atom above the lowest, with another gap and another ranking of the magnetic orders.", "The ground state's moments on neptunium are the spins alone, without the orbital moments that spin–orbit coupling brings. The real moments on neptunium, and their order, may be quite different, or they may vanish.", "r²SCAN puts the filled 5f levels of neptunium too high and the empty ones too low, so the real gap may be much wider than r²SCAN's, as it was by 1.5 to 2 eV in our tests of three dioxides.", "r²SCAN+rVV10 can choose the wrong magnetic order, or give one to a crystal that really has none."], "caution": "The crystal's structure or ground state is in some doubt; see the notes after the results.", "values": {"band_gap_eV": 2.9, "gap_type": "indirect", "valence_top_at": "Γ", "conduction_bottom_at": "zone-boundary point k = (0.5, 0, 0.5)", "least_direct_gap_eV": 3.0, "least_direct_gap_at": "Γ", "band_gap_with_spin_orbit_eV": null}, "structure": {"cell": {"a": 8.609, "c": 21.386}, "sites": [["K", "3a", 0, 0, 0], ["In", "3a", 0, 0, 0.2035], ["In", "3a", 0, 0, 0.7211], ["Np", "3a", 0, 0, 0.5156], ["I", "9b", 0.0562, 0.6764, 0.2753], ["I", "9b", 0.0599, 0.3428, 0.1032]], "relaxed_in": "r²SCAN+rVV10", "starting_structure": "a calculated one from the Alexandria database"}, "ground_state": {"method": "r²SCAN+rVV10", "program": "dft", "energy_above_hull_meV_per_atom": 64, "band_gap_eV": 1.76, "band_gap_with_spin_orbit_eV": 1.78, "magnetic_order": "ferromagnetic", "kind_of_order_is_decided_in_this_method": false}, "notes_on_the_results": {"notes": ["Both edges belong to the majority spin.", "HSE06 with spin–orbit coupling isn't set up here for magnets. The change that the coupling makes in r²SCAN+rVV10 would leave a gap of 2.91 eV, but what it does to this partly filled shell there needn't hold in HSE06.", "The remaining notes are on the crystal's structure and ground state.", "The magnetic order is undecided, since the lowest states are too close to rank with confidence. The spins lie 8.6 Å or more apart and hardly couple, so they would be paramagnetic at all but the lowest temperatures.", "The gap depends on the order: in r²SCAN+rVV10 and on the same k-points, another state, with opposed spins and no net moment, has a gap that is 0.08 eV wider."]}, "run_times": {"this_property": ["HSE06 single point with band energies, 2 runs (10 atoms, 16 k-points, bands at 2 k-points, spin-polarised): 1.7 to 3.6 min each on 16 vCPUs.", "PBEsol+U single point, 2 runs (10 atoms, 9 k-points, spin-polarised): 26 to 93 s each on 4 vCPUs (Intel Xeon).", "PBEsol+U search for the lowest filling of the orbitals (10 atoms, 9 k-points, spin-polarised, light settings): 84 s on 4 vCPUs (Intel Xeon).", "Together these used 97 vCPU-minutes."]}}